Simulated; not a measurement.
{"formula": "Rb2RhBr2Cl4", "space_group": "I4/mmm", "property": "orbital make-up of the electronic states", "method": {"name": "r²SCAN+rVV10, with Löwdin's projections of the states", "program": "our DFT code", "known_error": "In our tests on 61 crystals, our DFT code and VASP agreed within 0.05 eV on a centre and 1 point on a share nine times in ten, but another choice of orbitals often changes a share by 10 to 60% of itself, and typically moves a centre by 0.1 eV, or by 0.3 for an early metal's d and 0.7 for a metal's p."}, "notes": ["Our DFT code projects the states on free atoms' orbitals, made orthogonal by Löwdin's method, and our own script averages over energy, so counts and shares are approximate.", "A shell's centre is the mean energy of the middle 80% of its filled states, over all its element's atoms, and its marks are the means around their 10% and 90% points. Its count includes its share of the bonds, so a formally empty shell has one too.", "Energies are from the Fermi level, and states are counted down to −12 eV, or −17 for Rb 4p, Br 4p and Cl 3p. A shell may have gaps between its marks, so its centre is a mean and needn't be a level. Weight in a distant band can pull a mark far out, and the centre too.", "Densities of states are of both spins, and are converged to about 5%, except beside narrow peaks and in dips. Those at the Fermi level are averaged over about 0.1 eV, so beside a steep edge they take in its tail.", "The empty d shell of Rb isn't projected on, though those of Ca, Sr and Ba are. So the other atoms' figures take in part of that weight, and can read up to about a fifth higher than they would beside one of those three.", "The rest of the states lies in shells that aren't named, such as most elements' outer s, or in no orbital, as between the atoms. Most metals' empty p shells aren't projected on, so their neighbours' counts and shares take in part of that weight.", "These states are calculated without spin–orbit coupling, which would split Br 4p and Rb 4p.", "The remaining notes are on the crystal's structure and ground state.", "Without a U, r²SCAN+rVV10 can turn an insulating oxide or halide with moments into a metal.", "r²SCAN+rVV10 can give a metal moments that are too large, or that the real one lacks, and can choose the wrong order."], "caution": "The crystal's structure or ground state is in some doubt; see the notes after the results.", "structure": {"cell": {"a": 7.213, "c": 9.387}, "sites": [["Rb", "4d", 0, 0.5, 0.25], ["Rh", "2a", 0, 0, 0], ["Br", "4e", 0, 0, 0.2613], ["Cl", "8h", 0.2293, 0.2293, 0]], "relaxed_in": "r²SCAN+rVV10", "starting_structure": "a calculated one from the Alexandria database"}, "values": {"filled_shells": {"Rb 4p": {"electrons_per_atom": 6.0, "centre_eV": -9.03, "lower_mark_eV": -9.1, "upper_mark_eV": -9.0}, "Rh 4d": {"electrons_per_atom": 7.5, "centre_eV": -2.7, "lower_mark_eV": -4.3, "upper_mark_eV": -0.2}, "Br 4p": {"electrons_per_atom": 5.3, "centre_eV": -1.67, "lower_mark_eV": -3.9, "upper_mark_eV": -0.4}, "Cl 3p": {"electrons_per_atom": 5.5, "centre_eV": -2.03, "lower_mark_eV": -4.1, "upper_mark_eV": -0.6}}, "states_at_the_fermi_level_per_eV_per_atom": 0.54, "mean_states_per_eV_per_atom_in_ranges_from_the_fermi_level": {"−1.5 to 0 eV": 1.33, "−0.3 to 0 eV": 0.86, "0 to 0.3 eV": 0.37, "0 to 1.5 eV": 0.075}, "shares_at_the_fermi_level_percent": {"Rh 4d": 46, "Br 4p": 32, "Cl 3p": 21, "the rest": 1}, "states_at_the_fermi_level_per_eV_per_atom_of_its_element": {"Rh 4d": 2.24, "Br 4p": 0.77, "Cl 3p": 0.26}}, "ground_state": {"method": "r²SCAN+rVV10", "program": "our DFT code", "energy_above_hull_meV_per_atom": 23, "magnetic_order": "ferromagnetic"}, "notes_on_the_results": {"notes": ["Within 1.5 eV of the Fermi level the density of states, per eV and atom and averaged over about 0.1 eV, is highest (1.66) at −0.80 eV. It stays above half of that from −1.88 to −0.18 eV, which reaches beyond those 1.5 eV. Unaveraged, it is under 0.002, as in a gap or a very light band, from about +0.33 to +1.48 eV.", "The remaining notes are on the crystal's structure and ground state.", "The Rh ions lie on a symmetry axis and, by a rough count from the net moment, may have their d level partly filled. Uniform strains that split it led to no clearly lower state, but no run started from a Jahn–Teller distortion that alternates from ion to ion. So r²SCAN+rVV10 could have missed a gap that needs such a distortion, or an order of the orbitals or charges.", "The ground state leaves out spin–orbit coupling, which is strong on Rh, and can change or remove the moments, and with them the order and any gap."]}, "run_times": {"this_property": ["Our DFT code, r²SCAN+rVV10 single point with density of states (9 atoms, 7×7×7 k-mesh, 13×13×13 k-mesh for the density of states, spin-polarised): 54 s on 16 vCPUs (Intel Xeon)."]}}